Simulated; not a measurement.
{"formula": "Ba3RhIn3", "space_group": "C2/m", "property": "Bader charges", "method": {"name": "r²SCAN, with Bader's analysis of the density", "program": "our DFT code", "known_error": "In our tests on over 100 crystals, our DFT code's and VASP's mean charges of an element differed by 0.01 e in the median, and by about 0.3 e at most, in perchlorates, where our DFT code's match a calculation with all the electrons."}, "notes": ["Sites are numbered by element in the order of the structure's list, and are given only where an element's atoms differ by 0.05 e or more.", "A Bader charge is not an oxidation state: in a salt it's usually smaller, and in an alloy it also counts how the atoms share the space.", "Our own script averages the atoms' charges, and gives any maximum of the density on a bond between two like atoms of a non-metal or metalloid to those atoms.", "Electrons between the atoms, as in an electride, count as an atom's unless the density has a maximum there."], "structure": {"cell": {"a": 13.346, "b": 4.378, "c": 17.367, "beta": 107.29}, "sites": [["Ba", "4i", 0.0181, 0, 0.3941], ["Ba", "4i", 0.1175, 0, 0.9189], ["Ba", "4i", 0.2421, 0, 0.2496], ["Rh", "4i", 0.2967, 0, 0.6204], ["In", "4i", 0.3071, 0, 0.4616], ["In", "4i", 0.401, 0, 0.9204], ["In", "4i", 0.4682, 0, 0.761]], "relaxed_in": "r²SCAN", "starting_structure": "a calculated one from the Alexandria database"}, "values": {"mean_charges_e": {"Ba": 1.12, "Rh": -1.2, "In": -0.72}, "charges_of_unlike_sites_e": {"In1": -0.19, "In2": -1.07, "In3": -0.91}, "mean_basin_volumes_Å3": {"Ba": 32.2, "Rh": 28.8, "In": 38.9}}, "ground_state": {"method": "r²SCAN", "program": "our DFT code", "energy_above_hull_meV_per_atom": 34, "magnetic_order": "none"}, "run_times": {"this_property": ["Our DFT code, r²SCAN single point with Bader charges (14 atoms, 216 k-points): 24 s on 16 vCPUs (AMD EPYC)."]}}